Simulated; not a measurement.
{"formula": "KMo2SbO8", "space_group": "P-1", "property": "refractive index and optical absorption", "method": {"name": "r²SCAN by independent particles, moved to HSE06's gap, without excitons, local fields, phonons or spin–orbit coupling", "program": "dft", "known_error": "In our tests on 54 crystals with direct gaps over 1.2 eV, it missed the refractive index measured below the gap by 3% on average, while Abbe numbers were about a quarter too high, and absorption near the edge was often only half the measured."}, "notes": ["If p, d or f levels of Sb form a band edge, spin–orbit coupling mixes them, which can brighten a weak or forbidden transition, though not one that parity forbids, and can shrink the spread between polarisations.", "The onsets share the error of HSE06's gap. In our tests on 25 oxides of early transition metals to which it gave 2 to 4 eV, HSE06 missed the measured gap, mostly an edge of absorption, by 0.4 eV on average, and was usually too wide.", "Coordinates of k are in the reciprocal axes of the conventional cell.", "The remaining notes are on the crystal's structure and ground state.", "The gap in r²SCAN is typically 20 to 30% too narrow, by our tests."], "values": {"refractive_index_at_long_wavelengths": 2.1, "electronic_permittivity": 4.4, "refractive_index_at_589_nm": 2.18, "refractive_index_at_589_nm_by_polarisation": {"at 29° from b": 2.07, "at 32° from a": 2.16, "at 39° from c": 2.31}, "birefringence_at_long_wavelengths": 0.198, "birefringence_at_589_nm": 0.247, "abbe_number": 17, "onset_of_direct_absorption_at_1_per_μm_eV": 3.46, "onset_above_band_gap_eV": 0.05, "onset_of_direct_absorption_at_10_per_μm_eV": 3.77, "direct_absorption_at_589_nm_per_μm": 0, "efficiency_of_an_ideal_solar_cell_0.5_μm_thick_by_direct_absorption_percent": 1.3}, "structure": {"cell": {"a": 4.989, "b": 7.675, "c": 10.357, "alpha": 91.66, "beta": 100.3, "gamma": 106.81}, "sites": [["K", "2i", 0.0694, 0.4634, 0.1927], ["Mo", "2i", 0.1467, 0.2558, 0.5729], ["Mo", "2i", 0.2894, 0.1366, 0.9642], ["Sb", "2i", 0.4372, 0.0218, 0.3015], ["O", "2i", 0.0066, 0.3043, 0.4187], ["O", "2i", 0.1223, 0.0197, 0.1135], ["O", "2i", 0.1335, 0.7957, 0.3255], ["O", "2i", 0.2316, 0.3447, 0.9754], ["O", "2i", 0.3055, 0.0748, 0.5411], ["O", "2i", 0.3703, 0.8348, 0.9368], ["O", "2i", 0.3864, 0.1313, 0.7971], ["O", "2i", 0.3985, 0.4517, 0.6475]], "relaxed_in": "r²SCAN", "starting_structure": "a calculated one from the Materials Project"}, "ground_state": {"method": "r²SCAN", "program": "dft", "energy_above_hull_meV_per_atom": 0, "magnetic_order": "none"}, "notes_on_the_results": {"notes": ["Every transition is moved up by 0.79 eV, which makes the least direct gap 3.46 eV, as in HSE06. The band gap in HSE06 is 3.41 eV, and without phonons nothing is absorbed between the two.", "The transition across r²SCAN's least direct gap, at a point near k = (0.36, 0.07, −0.34), is weak: its Kane energy 2|p|²/m is 0.20 eV, as a mean over polarisations. The first transition at that point whose mean Kane energy is 1 eV or more lies 0.32 eV higher.", "Some polarisation reaches 1 per μm at 3.46 eV, and at 3.82 eV all of them do, a spread of 0.36 eV. The first polarisation lies at 33° from a and the last nearly perpendicular to the ac plane, 86° apart.", "Up to 10 eV, the mean ε₂, smoothed, has peaks of 2.2 at 3.9 eV, 5.7 at 5.9 eV and 5.2 at 8.6 eV."]}, "run_times": {"this_property": ["HSE06 single point with band energies (24 atoms, 30 k-points, bands at 10 k-points): 73 s on 16 vCPUs (AMD EPYC).", "r²SCAN single point with independent-particle optics, 2 runs (24 atoms, 48 k-points): 24 s (1 k-point for the optics, 60 empty bands) and 13 min (97 empty bands) on 16 vCPUs (AMD EPYC).", "Together these used 3.8 vCPU-hours."]}}